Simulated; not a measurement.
{"formula": "Mg2Pb", "space_group": "Pnma", "property": "orbital make-up of the electronic states", "method": {"name": "r²SCAN, with Löwdin's projections of the states", "program": "our DFT code", "known_error": "In our tests on 61 crystals, our DFT code and VASP agreed within 0.05 eV on a centre and 1 point on a share nine times in ten, but another choice of orbitals often changes a share by 10 to 60% of itself, and typically moves a centre by 0.1 eV, or by 0.3 for an early metal's d and 0.7 for a metal's p."}, "notes": ["Our DFT code projects the states on free atoms' orbitals, made orthogonal by Löwdin's method, and our own script averages over energy, so counts and shares are approximate.", "A shell's centre is the mean energy of the middle 80% of its filled states, over all its element's atoms, and its marks are the means around their 10% and 90% points. Its count includes its share of the bonds, so a formally empty shell has one too.", "Energies are from the Fermi level, and states are counted down to −17 eV. A shell may have gaps between its marks, so its centre is a mean and needn't be a level. Weight in a distant band can pull a mark far out, and the centre too.", "Densities of states are of both spins, and are converged to about 5%, except beside narrow peaks and in dips. Those at the Fermi level are averaged over about 0.1 eV, so beside a steep edge they take in its tail.", "These states are calculated without spin–orbit coupling, which would split Pb 6p.", "The remaining notes are on the crystal's structure and ground state.", "A real form can lie above another if it is made at high pressure or temperature. DFT can also misrank two forms, as r²SCAN puts rutile above anatase, and hcp Co above bcc."], "caution": "Some of these results are doubtful; see the notes after them.", "values": {"filled_shells": {"Pb 6s": {"electrons_per_atom": 1.8, "centre_eV": -9.14, "lower_mark_eV": -10.0, "upper_mark_eV": -5.3}, "Pb 6p": {"electrons_per_atom": 4.4, "centre_eV": -2.49, "lower_mark_eV": -4.6, "upper_mark_eV": -0.7}}, "states_at_the_fermi_level_per_eV_per_atom": 0.23, "mean_states_per_eV_per_atom_in_ranges_from_the_fermi_level": {"−1.5 to 0 eV": 0.37, "−0.3 to 0 eV": 0.23, "0 to 0.3 eV": 0.23, "0 to 1.5 eV": 0.31}, "shares_at_the_fermi_level_percent": {"Pb 6p": 58, "Pb 6s": 2, "the rest": 41}, "states_at_the_fermi_level_per_eV_per_atom_of_its_element": {"Pb 6s": 0.013, "Pb 6p": 0.4}}, "structure": {"cell": {"a": 7.619, "b": 4.51, "c": 8.636}, "sites": [["Mg", "4c", 0.0419, 0.25, 0.1691], ["Mg", "4c", 0.1326, 0.25, 0.5541], ["Pb", "4c", 0.2459, 0.25, 0.868]], "relaxed_in": "r²SCAN", "starting_structure": "a calculated one from the Materials Project"}, "ground_state": {"method": "r²SCAN", "program": "our DFT code", "energy_above_hull_meV_per_atom": 65, "magnetic_order": "none"}, "notes_on_the_results": {"notes": ["Within 1.5 eV of the Fermi level the density of states, per eV and atom and averaged over about 0.1 eV, is highest (0.52) at −1.35 eV. Within 1.5 eV of the Fermi level it is lowest (0.23) at −0.20 eV.", "The rest of the states lies in shells that aren't named, such as most elements' outer s, or in no orbital, as between the atoms. At the Fermi level it is so large that the named shells are a poor description. Most metals' empty p shells aren't projected on, so their neighbours' counts and shares take in part of that weight.", "The remaining notes are on the crystal's structure and ground state.", "The crystal lies 65 meV per atom above another structure of this formula, a measured one (COD 8101623) in space group Fm-3m."]}, "run_times": {"this_property": ["Our DFT code, r²SCAN single point with density of states (12 atoms, 160 k-points, 1,080-point k-mesh for the density of states): 29 s on 16 vCPUs (AMD EPYC)."]}}